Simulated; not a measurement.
{"formula": "Sc8RuCu2", "space_group": "C2/m", "property": "orbital make-up of the electronic states", "method": {"name": "r²SCAN, with Löwdin's projections of the states", "program": "our DFT code", "known_error": "In our tests on 61 crystals, our DFT code and VASP agreed within 0.05 eV on a centre and 1 point on a share nine times in ten, but another choice of orbitals often changes a share by 10 to 60% of itself, and typically moves a centre by 0.1 eV, or by 0.3 for an early metal's d and 0.7 for a metal's p."}, "notes": ["Our DFT code projects the states on free atoms' orbitals, made orthogonal by Löwdin's method, and our own script averages over energy, so counts and shares are approximate.", "A shell's centre is the mean energy of the middle 80% of its filled states, over all its element's atoms, and its marks are the means around their 10% and 90% points. Its count includes its share of the bonds, so a formally empty shell has one too.", "Energies are from the Fermi level, and states are counted down to −12 eV, or −17 for Sc 3d. A shell may have gaps between its marks, so its centre is a mean and needn't be a level. Weight in a distant band can pull a mark far out, and the centre too.", "Densities of states are of both spins, and are converged to about 5%, except beside narrow peaks and in dips. Those at the Fermi level are averaged over about 0.1 eV, so beside a steep edge they take in its tail.", "The rest of the states lies in shells that aren't named, such as most elements' outer s, or in no orbital, as between the atoms. Most metals' empty p shells aren't projected on, so their neighbours' counts and shares take in part of that weight.", "The d shell of Sc is wide enough to take in part of the neighbours' states, so its weight in the filled states and at the Fermi level can be too high."], "values": {"filled_shells": {"Sc 3d": {"electrons_per_atom": 1.9, "centre_eV": -1.29, "lower_mark_eV": -3.2, "upper_mark_eV": -0.2}, "Ru 4d": {"electrons_per_atom": 7.6, "centre_eV": -2.22, "lower_mark_eV": -2.7, "upper_mark_eV": -1.5}, "Cu 3d": {"electrons_per_atom": 9.6, "centre_eV": -3.41, "lower_mark_eV": -3.6, "upper_mark_eV": -3.1}}, "states_at_the_fermi_level_per_eV_per_atom": 0.43, "mean_states_per_eV_per_atom_in_ranges_from_the_fermi_level": {"−1.5 to 0 eV": 0.8, "−0.3 to 0 eV": 0.87, "0 to 0.3 eV": 0.42, "0 to 1.5 eV": 1.1}, "shares_at_the_fermi_level_percent": {"Sc 3d": 75, "Cu 3d": 2, "Ru 4d": 2, "the rest": 21}, "states_at_the_fermi_level_per_eV_per_atom_of_its_element": {"Sc 3d": 0.44, "Ru 4d": 0.072, "Cu 3d": 0.051}}, "structure": {"cell": {"a": 15.824, "b": 4.756, "c": 6.267, "beta": 109.43}, "sites": [["Sc", "4i", 0.0955, 0, 0.4428], ["Sc", "4i", 0.1684, 0, 0.9721], ["Sc", "4i", 0.3068, 0, 0.6963], ["Sc", "4i", 0.4695, 0, 0.2056], ["Ru", "2a", 0, 0, 0], ["Cu", "4i", 0.3187, 0, 0.2975]], "relaxed_in": "r²SCAN", "starting_structure": "a calculated one from the Open Quantum Materials Database"}, "ground_state": {"method": "r²SCAN", "program": "our DFT code", "energy_above_hull_meV_per_atom": 0, "magnetic_order": "none"}, "notes_on_the_results": {"notes": ["Within 1.5 eV of the Fermi level the density of states, per eV and atom and averaged over about 0.1 eV, is highest (1.72) at the upper end of that range. Within 1.5 eV of the Fermi level it is lowest (0.40) at +0.05 eV."]}, "run_times": {"this_property": ["Our DFT code, r²SCAN single point with density of states (11 atoms, 384 k-points, 2,475-point k-mesh for the density of states): 71 s on 16 vCPUs (AMD EPYC)."]}}